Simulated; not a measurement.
{"film": "amorphous In₂O₃", "defect": "an oxygen vacancy", "series": "Oxygen vacancies in amorphous In₂O₃, from site to site", "method": "Plane-wave PAW DFT in our DFT code, at the one k-point (¼, ¼, ¼) and at the film's own fixed lattice. r²SCAN found the structures, with the middle of a smooth cutoff at 330 eV in the searches and then at 540 eV. HSE06, DD-PBE0 and HISS are single points at those structures, at 510 eV. DD-PBE0 has 1/ε∞ = 0.243 of exact exchange, by the film's calculated ε∞, and HISS is a double range-separated hybrid. An even number of electrons was relaxed without spin, and then tested for a lower magnetic state in r²SCAN, but in the hybrids only at saddles with a narrow gap. \"HSE06, relaxed\" is no single point, but has each structure converged again in HSE06. At each charge DFT relaxed starting structures about the site, and for a full shell that stayed there a learned potential proposed more. The lowest form at the site was taken, which needn't be the lowest in the cell. Where hops were searched, it then settled, step by step, into any lower minimum that it reaches with its electrons kept, either over less than 0.2 eV or, if that minimum is no hop away, by a way no higher than its lowest hop. Values are for the settled form unless they say otherwise. A vacancy lies at that O site of the perfect film which is left over when all O are matched to those by the least movement, so it can move while trapped electrons stay on some of the same metals. An ionised one often settles at another site, and its main level then includes that move. Annealing, which wasn't done, would let an ionised one find lower sites and the glass close up further about it, and so raise its levels. A formation energy has the Fermi level at the conduction edge, counts O from ½O₂ and H from ½H₂ at rest, and has Kumagai and Oba's correction for a charge's images. A level (q/q′) is the Fermi level at which those charges tie. Levels are counted from the same method's conduction edge in the perfect cell, with its atoms at rest, so a negative one is in the gap and a positive one in the band. That edge is at Γ, from a 2×2×2 mesh. Electrons that spread over more than a quarter of the atoms are the band's, and give no value. Atoms' shares and charges, lengths and harmonic wavenumbers are r²SCAN's. A free energy adds the ideal gas and three modes for each atom that comes or goes, and no other change in the film's vibrations or edges. To see whether the glass itself had relaxed, each full shell's form was undone, with any missing O put back in the best of up to 25 holes. A form one hop away wasn't, and may include such a gain. It's the end of one of the lowest few hops, and others may end lower. In, Ga and Zn count as bonded to O within 2.65, 2.35 and 2.5 Å, and to H within 2.45, 2.2 and 2.25. A bond to O is broken or made if it passes that by 0.15 Å on both sides. Coordinates are in Å from the O, the vacant site, the H or the middle of two H.", "film's_making": "The film is modelled by 7 cubic, periodic and stoichiometric cells of 180 atoms, with no surface and no hydrogen of their own. A learned potential cooled each from a melt, at 30 K/ps from 1,900 to 700 K, at no pressure. Most compositions were cooled more slowly, but those like this one then tend to crystallise. 5 more of this film's cells were dropped for beginning to crystallise. r²SCAN relaxed the cells to zero pressure, though a cube keeps a shear stress of about 1 GPa, and aged them: it put a vacancy (neutral, and +2) or a proton at each O, or a hydride beside each metal atom, relaxed, undid that and relaxed again, and kept any form that was over 0.04 eV lower with no O–O or metal–metal bond. A wider search can still find lower ones. A sputtered or ALD film isn't made so, and its structure may differ.", "known_errors": "At 34 sites r²SCAN's search was repeated with twice the effort and another seed. Of their 60 forms, 49 kept their energy within 0.05 eV. Seven came out lower, by up to 0.4 eV (about 30% of r²SCAN's gap), and four higher, by up to 0.75. Forms in five compositions were relaxed again in cells eight times as large, in r²SCAN at the lower cutoff and with no new search. Some bare vacancies then gave their electrons to the band, and fell by 0.4 to 1.5 eV (30% of r²SCAN's gap or more), so the small cell can hold forms that a film wouldn't. They were all three neutral ones whose filled level lay within 0.3 eV of the conduction edge, three of 13 from there to 0.7, and seven of nine at +1 within 0.6, but none of 13 deeper forms. With electrons kept at the defect, 39 levels moved by 0.05 eV (root mean square; 4% of that gap), and 81 formation energies by 0.06, but 20 others, in which more than five atoms move over 0.5 Å, by 0.18 (15%). At the same structures, 16 r²SCAN levels differed in VASP by 0.04 eV, and 40 formation energies by 0.07 (root mean squares; 3 and 5% of the gap). From each method's conduction edge, 29 levels lay on average 0.57 eV higher in r²SCAN than in the RPA with G₀W₀'s edge, and 0.40 higher in HSE06 (19 and 14% of G₀W₀'s gap). DD-PBE0's and HISS's differed from the RPA's by 2 and 5% of it (root mean squares), though their gaps are 17% wider. Where the ionised vacancy barely stays at its site, how far it settles depends on the search. ", "lab_check": "We found no measured thermodynamic level or formation energy of this defect in an amorphous film, so those and their trends with composition are unchecked. In crystalline ZnO, each method makes the vacancy deep, with no stable +1 charge, as is observed. Its filled level's depth there was 32% (1.0 eV) less than its absorption peak's energy in HSE06, which misses our bar of 0.8 eV, and 9 to 11% less in DD-PBE0 and HISS. With no bar set, 53 neutral vacancies' filled levels in amorphous InGaZnO₄ were compared with the mean optical depths of states in two sorts of transistor, which were put down to vacancies only by comparison with DFT. On average HSE06's were 17 and 31% too shallow, DD-PBE0's 36 and 13% too deep, and HISS's within 15%. HSE06's gap of amorphous InGaZnO₄ is 21% under measured ones, and DD-PBE0's and HISS's are 8 to 9% over.", "cell": {"atoms": "In72 O108", "side_Å": 13.46, "film's_density_g/cm³": 6.77}, "site": "cell 1, site 90 (In3), an O that was chosen at random, apart from its cell's others", "that_O_in_the_perfect_film": {"its_metals_(and_how_many_O_each_has)": "In at 2.10 Å (6 O), In at 2.11 Å (6 O), In at 2.13 Å (6 O)", "Bader_charge_e": -1.29, "electron's_potential_energy_over_the_mean_at_O_eV": 0.14, "atoms_within_3.5_Å_xyz": "O 0.00 0.00 0.00; In 1.12 -1.65 -0.66; In -2.07 0.33 -0.22; In 0.61 2.01 -0.29; O 1.08 -1.91 1.55; O -1.24 2.08 -1.43; O 1.55 1.37 -2.10; O -2.32 -1.85 0.28; In -0.99 -2.19 1.83; O -2.09 1.33 1.77; In 2.34 -0.08 2.00; O 2.16 1.94 1.17; O 3.10 -0.66 0.00; O -0.42 -2.71 -1.86; O -2.51 -0.33 -2.27"}, "cell's_gap_eV": {"r²SCAN": 1.18, "HSE06": 2.13, "DD-PBE0": 2.75, "HISS": 3.08, "HSE06, relaxed": 2.22}, "calculated_static_permittivity_in_the_correction": 15.9, "charges": [{"charge": "+2", "starting_structures": "20, of which 20 went to another place or bonding", "has_settled_at_another_O_site": {"its_metals_(and_how_many_O_each_has)": "In at 2.11 Å (5 O), In at 2.22 Å (6 O), In at 2.23 Å (6 O), In at 2.26 Å (6 O)", "Bader_charge_e": -1.28, "electron's_potential_energy_over_the_mean_at_O_eV": 0.0}, "from_the_chosen_site_Å": 2.68, "film's_change": {"furthest_move": "O by 1.95 Å", "move_over_0.5_Å": "10 O and 2 In", "bonds_broken": "7 In–O", "bonds_made": "8 In–O"}, "atoms_within_3.5_Å_xyz": "O -0.96 1.46 -0.91; O 1.82 0.10 0.80; In -1.99 -0.06 0.18; In 1.09 2.04 0.43; O -1.22 -1.46 1.60; In 0.96 -1.43 1.87; O -1.50 -1.97 -0.89; In 0.05 0.59 -2.59; O 1.94 1.41 -1.65; O 0.84 -1.41 -2.46; O -0.25 2.13 2.05; In 0.44 -2.94 -1.12; O 1.70 -2.93 0.54", "formation_energy_eV": {"r²SCAN": 1.21, "HSE06": 1.3, "DD-PBE0": 1.85, "HISS": 2.42, "HSE06, relaxed": 1.34}, "of_which_the_images'_correction_in_r²SCAN_eV": 0.27, "a_lower_form_one_hop_away": {"hop": "the vacancy moves", "barrier_in_r²SCAN_eV": 0.72, "formation_energy_eV": {"r²SCAN": 1.08, "HSE06": 1.09, "DD-PBE0": 1.65, "HISS": 2.11, "HSE06, relaxed": 1.18}}}, {"charge": "+1", "starting_structures": "1, of which 1 gave electrons to the conduction band", "no_form": "r²SCAN found none here, and the hybrids weren't tried."}, {"charge": "0", "starting_structures": "56, of which 51 gave electrons to the conduction band and 5 went to another place or bonding", "no_form": "r²SCAN found none here, and the hybrids weren't tried."}], "level_(+2/0)_from_the_conduction_edge_eV": "None was found: in r²SCAN no starting structure held further electrons at the defect while that stayed at its site, so there it's a shallow donor.", "notes": ["At charge +2, the film doesn't go back once the defect is undone, but in r²SCAN stays 0.06 eV over where it began."], "note_on_the_runs": "A run of rough relaxations has up to four, with the time of all and the steps of the longest.", "run_times": ["rough r²SCAN relaxations of a search, in our DFT code, 28 runs (179 to 180 atoms): 75 to 762 s each on 8 vCPUs (AMD EPYC).", "rough r²SCAN relaxations of a search, in our DFT code, 9 runs (179 atoms): 228 to 2,823 s each on 4 vCPUs (AMD EPYC, Intel Xeon).", "r²SCAN relaxation and single point, in our DFT code, 2 runs (179 to 180 atoms): 300 to 326 s each on 8 vCPUs (AMD EPYC).", "single points in HSE06, DD-PBE0, HISS, with the search for lower states, in our DFT code, 2 runs (179 to 180 atoms): 37 to 41 s each on one H200.", "HSE06 relaxation and single point, in our DFT code, 2 runs (179 to 180 atoms): 22 to 24 s each on one H200.", "the molecule O₂ in each method, in our DFT code (2 atoms): 53 s on one H200.", "r²SCAN force constants by finite differences, in our DFT code (180 atoms): 369 s on 8 vCPUs (AMD EPYC).", "rough r²SCAN relaxations of a search, in our DFT code (180 atoms): 10 s on one H200.", "r²SCAN relaxation and single point, in our DFT code (180 atoms): 13 s on one H200.", "single points in r²SCAN, HSE06, DD-PBE0, HISS, with the search for lower states, in our DFT code (180 atoms): 135 s on one H200.", "single points in HSE06, with the search for lower states, in our DFT code (180 atoms): 39 s on one H200."]}